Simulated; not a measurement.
{"formula": "Hf2FeGe", "space_group": "P2_1/m", "property": "orbital make-up of the electronic states", "method": {"name": "r²SCAN, with Löwdin's projections of the states", "program": "our DFT code", "known_error": "In our tests on 61 crystals, our DFT code and VASP agreed within 0.05 eV on a centre and 1 point on a share nine times in ten, but another choice of orbitals often changes a share by 10 to 60% of itself, and typically moves a centre by 0.1 eV, or by 0.3 for an early metal's d and 0.7 for a metal's p."}, "notes": ["Our DFT code projects the states on free atoms' orbitals, made orthogonal by Löwdin's method, and our own script averages over energy, so counts and shares are approximate.", "A shell's centre is the mean energy of the middle 80% of its filled states, over all its element's atoms, and its marks are the means around their 10% and 90% points. Its count includes its share of the bonds, so a formally empty shell has one too.", "Energies are from the Fermi level, and states are counted down to −12 eV, or −17 for Hf 5d, Ge 4s and Ge 4p. A shell may have gaps between its marks, so its centre is a mean and needn't be a level. Weight in a distant band can pull a mark far out, and the centre too.", "Densities of states are of both spins, and are converged to about 5%, except beside narrow peaks and in dips. Those at the Fermi level are averaged over about 0.1 eV, so beside a steep edge they take in its tail.", "The rest of the states lies in shells that aren't named, such as most elements' outer s, or in no orbital, as between the atoms. Most metals' empty p shells aren't projected on, so their neighbours' counts and shares take in part of that weight.", "These states are calculated without spin–orbit coupling, which would split Hf 5d.", "The remaining notes are on the crystal's structure and ground state.", "r²SCAN puts the magnetic metals Cr, Fe and Co too low in energy beside many of their compounds, so one that has been made can seem unstable, most of all where that element is among its competing phases.", "r²SCAN can give a metal moments that are too large, or that the real one lacks, and can choose the wrong order."], "values": {"filled_shells": {"Hf 5d": {"electrons_per_atom": 3.1, "centre_eV": -2.16, "lower_mark_eV": -5.7, "upper_mark_eV": -0.5}, "Fe 3d": {"electrons_per_atom": 6.8, "centre_eV": -2.15, "lower_mark_eV": -3.6, "upper_mark_eV": -0.7}, "Ge 4s": {"electrons_per_atom": 1.3, "centre_eV": -9.35, "lower_mark_eV": -10.3, "upper_mark_eV": -5.0}, "Ge 4p": {"electrons_per_atom": 3.2, "centre_eV": -3.35, "lower_mark_eV": -5.4, "upper_mark_eV": -1.1}}, "states_at_the_fermi_level_per_eV_per_atom": 0.45, "mean_states_per_eV_per_atom_in_ranges_from_the_fermi_level": {"−1.5 to 0 eV": 0.87, "−0.3 to 0 eV": 0.56, "0 to 0.3 eV": 0.43, "0 to 1.5 eV": 0.64}, "shares_at_the_fermi_level_percent": {"Hf 5d": 61, "Fe 3d": 20, "Ge 4p": 6, "Ge 4s": 1, "the rest": 12}, "states_at_the_fermi_level_per_eV_per_atom_of_its_element": {"Hf 5d": 0.55, "Fe 3d": 0.36, "Ge 4s": 0.012, "Ge 4p": 0.12}}, "structure": {"cell": {"a": 5.396, "b": 3.968, "c": 7.225, "beta": 115.18}, "sites": [["Hf", "2e", 0.2012, 0.25, 0.4127], ["Hf", "2e", 0.7403, 0.25, 0.9375], ["Fe", "2e", 0.1262, 0.25, 0.7867], ["Ge", "2e", 0.6321, 0.25, 0.2876]], "relaxed_in": "r²SCAN", "starting_structure": "a guess, made by putting other elements into a structure that a learned potential had relaxed, and scaling its cell"}, "ground_state": {"method": "r²SCAN", "program": "our DFT code", "energy_above_hull_meV_per_atom": 140, "magnetic_order": "antiferromagnetic"}, "notes_on_the_results": {"notes": ["Within 1.5 eV of the Fermi level the density of states, per eV and atom and averaged over about 0.1 eV, is highest (1.29) at −1.25 eV. Within 1.5 eV of the Fermi level it is lowest (0.40) at +0.10 eV."]}, "run_times": {"this_property": ["Our DFT code, r²SCAN single point with density of states (8 atoms, 378 k-points, 2,210-point k-mesh for the density of states, spin-polarised): 3.0 min on 16 vCPUs (AMD EPYC)."]}}